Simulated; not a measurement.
{"formula": "NH4SbF6", "space_group": "C2/c", "property": "band gap", "method": {"name": "HSE06, without phonons or spin–orbit coupling, but for the values that name the coupling", "program": "dft", "known_error": "In our tests on crystals of molecules or rare-gas atoms, HSE06's gap was 2 to 4.6 eV narrower than our G₀W₀'s and 3.8 narrower than one measured band gap, though 0.3 above one edge of absorption."}, "notes": ["HSE06's band edges were sought on its k-mesh, at points where the ground state's bands lie at or near their edges, and where its own levels pointed to a narrower gap. So a place that symmetry doesn't fix is usually taken from those bands, and is only rough.", "The change that spin–orbit coupling makes to the gap is from HSE06 made self-consistent with it.", "Coordinates of k are in the reciprocal axes of the conventional cell."], "values": {"band_gap_eV": 7.67, "gap_type": "indirect, but nearly direct", "valence_top_at": "near k = (0.69, 0, −0.1)", "conduction_bottom_at": "Γ", "least_direct_gap_eV": 7.69, "least_direct_gap_at": "Γ", "band_gap_with_spin_orbit_eV": 7.67, "least_direct_gap_with_spin_orbit_eV": 7.68}, "structure": {"cell": {"a": 10.165, "b": 4.896, "c": 9.928, "beta": 99.48}, "sites": [["N", "4e", 0, 0.1132, 0.25], ["H", "8f", 0.0564, -0.0059, 0.1969], ["H", "8f", 0.0604, 0.2372, 0.3166], ["Sb", "4c", 0.25, 0.25, 0], ["F", "8f", 0.0928, 0.4056, 0.8994], ["F", "8f", 0.1474, 0.0577, 0.5358], ["F", "8f", 0.2157, 0.4156, 0.1625]], "relaxed_in": "r²SCAN+rVV10", "starting_structure": "a guess, made by putting other elements into another crystal's structure, and relaxing or resizing it with learned potentials"}, "ground_state": {"method": "r²SCAN+rVV10", "program": "dft", "energy_above_hull_meV_per_atom": 0, "band_gap_eV": 6.13, "band_gap_with_spin_orbit_eV": 6.13, "magnetic_order": "none"}, "run_times": {"this_property": ["HSE06 single point with band energies, 2 runs (24 atoms, 24 k-points): 15 s (bands at 1 k-point) and 19 s (bands at 5 k-points) on 16 vCPUs (Intel Xeon).", "HSE06+SOC single point with band energies (24 atoms, 24 k-points, bands at 1 k-point): 2.0 min on 16 vCPUs (Intel Xeon).", "Together these used 41 vCPU-minutes."]}}